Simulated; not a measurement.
{"material": "NiGe on ZnS(110)", "family": "semiconductors under one contact", "design": {"semiconductor": "ZnS", "face": "(110)", "contact": "NiGe"}, "name": "NiGe on ZnS(110)", "semiconductor": "ZnS", "semiconductor_face": "(110)", "contact": "NiGe", "contact_structure": "MnP type", "contact_space_group": "Pnma", "spin": "none, so any magnetic order is left out", "terminating_element": null, "segregated_element": null, "method": "Periodic cells of alternating semiconductor and contact, each with two interfaces and its own orientation of the contact, which takes the strain. The learned potential PET-MAD chose each cell's endings and arrangement. Our DFT code then relaxed all but the semiconductor's middle in r²SCAN (PAW, 480 eV). A barrier joins r²SCAN's Fermi level to the bulk's HSE06 band edges through the electrostatic potential in that middle, with spin–orbit coupling in the valence edge. It and the interface energy are means of the cell's two interfaces. The interface energy is against the bulk semiconductor and the strained contact, whose strain energy is the learned potential's, at the chemical potentials given, which are in the middle of any range that is left free, and against the pure element for any added atoms. That with no reservoir has each cell at the potentials that favour it least, of those that the two crystals allow. A relaxation has settled once its forces are under 0.12 eV/Å and the next step promises under 0.03 eV, or once they are under 0.35 eV/Å and two steps have gained under 0.03 eV.", "check_against_measurements": {"summary": "The calculated electron barriers were compared with 84 published values, for cleanly laid metals and a few silicides on 16 semiconductors, and their difference between two semiconductors under one contact was 0.42 eV off (root mean square), or 0.38 eV without two partly finished cases. Diamond, SiC, GaN and ZnO were then set aside, as their barriers had been 0.6 to 1.2 eV off in separate checks of changing the contact, and on the other eleven it was 0.30 eV off, against 0.58 eV for predicting none, with barriers that were 0.16 eV too low on average, and nearly 0.4 eV on ZnS, ZnTe and CdTe. The difference between two contacts on one III–V crystal was worse than predicting none, and so was that between two nitrides or other such compounds on Si or Ge. On Ge, counting a later comparison, six of the seven contacts that were calculated under 0.35 eV measure 0.49 to 0.60. The ordered alloys, InAs, GaSb, AlSb, AlP, BP, BAs, BeTe, CdSe, the polar faces of CdS, compound contacts on any of these but Si and Ge, hole barriers, interface energies and the effect of changing the face are unchecked.", "properties": {"electron barrier": {"bar": "missed, with an error in a change of 0.42 eV, against a bar of 0.40 and 1.50 for predicting no change, once two partly finished cases are counted", "least_change_taken_as_resolved": "0.45 eV"}}, "failed": {"a barrier's change between two contacts on one III–V crystal": "an error in a change of 0.22 eV, against a bar of 0.40 and 0.17 for predicting no change", "a barrier's change between two nitrides or other such compounds on Si or Ge": "an error in a change of 0.36 eV, against a bar of 0.40 and 0.26 for predicting no change"}}, "notes": ["every interface is clean and at 0 K; the search lets the outer 3 to 4 Å of each crystal mix, which for a reactive metal can take up most or all of the contact, as that may be only 11 Å thick", "the search is short and can miss the lowest arrangement, and the barriers have no image lowering or band bending", "the k-mesh is shifted to leave out the zone's centre, so states at a band's very edge aren't sampled; a negative barrier means that the Fermi level lies in the band, and its size is rough", "VASP supplied the band edges' small steps from the k-mesh to the true extrema, and the spin–orbit shift"], "electron_barrier_eV": 1.66, "hole_barrier_eV": 1.7, "hse06_band_gap_eV": 3.36, "interface_energy_J_per_m2": 1.38, "interface_energy_with_no_reservoir_J_per_m2": 1.59, "values_are": "means over the cells", "cells_without_a_result": 0, "barrier_standard_error_eV": 0.16, "barrier_standard_error_is": "from the difference between a cell's two interfaces", "chemical_potentials_against_the_elements_eV": {"Zn": -0.98, "S": -0.98, "Ni": -0.26, "Ge": -0.26}, "cells": [{"contact_face": "(010)", "contact_strains_percent": [1.5, -1.5], "area_angstrom2": 61.6, "formula": "Ge35Ni37S45Zn44", "electron_barrier_eV": 1.49, "hole_barrier_eV": 1.87, "interface_energy_J_per_m2": 1.46, "rough_electron_barriers_at_the_semiconductors_upper_and_lower_faces_from_the_field_in_its_middle_eV": [1.42, 1.55], "k_mesh": [6, 2, 1], "largest_force_eV_per_angstrom": 0.059, "relaxation_settled": true, "thickest_mixed_layer_angstrom": 0.0, "contact_atoms": 72, "contact_atoms_over_3.6_angstrom_from_the_semiconductors": 56, "structure_from_the_learned_potential": {"lattice_angstrom": [[0.0, 5.388, 0.0], [-11.43, 0.0, 0.0], [-5.584, -0.072, 44.329]], "species": ["Ge", "Ni", "Ge", "Ni", "Ni", "Ge", "Ge", "Ni", "Ni", "Ge", "Ge", "Ge", "Ni", "Ni", "Ni", "Ge", "Ni", "S", "S", "Zn", "S", "Zn", "S", "Zn", "Zn", "Zn", "S", "S", "Zn", "S", "S", "S", "Zn", "Zn", "Zn", "Zn", "Zn", "S", "S", "S", "S", "S", "S", "Zn", "Zn", "Zn", "S", "S", "S", "Zn", "Zn", "Zn", "S", "S", "S", "Zn", "Zn", "Zn", "S", "S", "S", "Zn", "Zn", "Zn", "S", "S", "S", "Zn", "Zn", "Zn", "S", "S", "S", "Zn", "Zn", "Zn", "S", "S", "S", "Zn", "Zn", "Zn", "S", "S", "S", "Zn", "Zn", "Zn", "Zn", "Zn", "Zn", "S", "S", "S", "S", "S", "Zn", "Zn", "Zn", "S", "Zn", "S", "Zn", "S", "S", "Zn", "Ni", "Ge", "Ni", "Ni", "Ge", "Ge", "Ni", "Ge", "Ni", "Ge", "Ni", "Ge", "Ge", "Ni", "Ni", "Ge", "Ge", "Ge", "Ge", "Ni", "Ni", "Ni", "Ni", "Ni", "Ni", "Ni", "Ni", "Ge", "Ge", "Ge", "Ge", "Ge", "Ge", "Ge", "Ge", "Ni", "Ni", "Ni", "Ni", "Ni", "Ni", "Ni", "Ni", "Ge", "Ge", "Ge", "Ge", "Ge", "Ge", "Ge", "Ge", "Ni", "Ni", "Ni", "Ni"], "cartesian_positions_angstrom": [[-9.931, 0.888, -17.075], [-7.738, 5.19, -17.171], [-0.449, 3.416, -17.001], [-8.418, 2.63, -17.058], [-2.076, 5.151, -16.939], [-6.091, 3.582, -16.969], [-4.334, 0.768, -16.938], [-2.739, 2.475, -16.921], [-11.199, 5.077, -15.619], [-7.264, 1.427, -15.512], [-1.275, 1.419, -15.372], [-3.444, 4.046, -15.308], [-10.518, 2.441, -15.295], [-5.074, 2.359, -15.29], [-5.611, 5.133, -15.231], [-8.985, 4.257, -15.238], [-7.7, 0.154, -13.673], [-9.573, 1.465, -13.398], [-5.624, 1.275, -13.319], [-3.784, 5.243, -13.176], [-1.942, 1.264, -13.124], [-11.337, 5.396, -13.134], [-7.613, 4.175, -11.705], [-9.42, 2.74, -11.471], [-5.816, 2.748, -11.427], [-1.899, 2.736, -11.306], [-11.393, 3.998, -11.348], [-3.84, 3.975, -11.301], [-7.623, 5.348, -9.663], [-9.491, 1.365, -9.576], [-5.75, 1.359, -9.557], [-1.897, 1.328, -9.47], [-11.394, 5.41, -9.484], [-3.837, 5.414, -9.468], [-9.501, 2.686, -7.642], [-5.737, 2.693, -7.63], [-1.902, 2.714, -7.586], [-7.62, 4.062, -7.688], [-11.411, 4.038, -7.605], [-3.824, 4.04, -7.592], [-1.903, 1.344, -5.704], [-9.514, 1.352, -5.726], [-5.725, 1.35, -5.722], [-11.418, 0.005, -5.705], [-7.621, -0.015, -5.738], [-3.818, 0.009, -5.699], [-11.43, 4.041, -3.81], [-7.62, 4.041, -3.81], [-3.81, 4.041, -3.81], [-9.525, 2.694, -3.81], [-5.715, 2.694, -3.81], [-1.905, 2.694, -3.81], [-9.525, 1.347, -1.905], [-5.715, 1.347, -1.905], [-1.905, 1.347, -1.905], [-7.62, 0.0, -1.905], [-3.81, 0.0, -1.905], [-11.43, 0.0, -1.905], [-7.62, 4.041, 0.0], [-3.81, 4.041, 0.0], [-11.43, 4.041, 0.0], [-5.715, 2.694, 0.0], [-1.905, 2.694, 0.0], [-9.525, 2.694, 0.0], [-5.715, 1.347, 1.905], [-1.905, 1.347, 1.905], [-9.525, 1.347, 1.905], [-3.81, 0.0, 1.905], [-11.43, 0.0, 1.905], [-7.62, 0.0, 1.905], [-3.81, 4.041, 3.81], [-11.43, 4.041, 3.81], [-7.62, 4.041, 3.81], [-1.905, 2.694, 3.81], [-9.525, 2.694, 3.81], [-5.715, 2.694, 3.81], [-1.907, 1.342, 5.709], [-9.521, 1.346, 5.718], [-5.72, 1.349, 5.729], [-11.426, -0.0, 5.706], [-7.619, -0.009, 5.722], [-3.817, 0.001, 5.706], [-11.426, 4.036, 7.609], [-3.821, 4.036, 7.61], [-7.619, 4.043, 7.646], [-1.909, 2.697, 7.602], [-9.517, 2.688, 7.626], [-5.725, 2.686, 7.644], [-11.417, 5.405, 9.49], [-3.833, 5.384, 9.502], [-7.62, 5.362, 9.572], [-1.914, 1.334, 9.504], [-9.507, 1.352, 9.545], [-5.733, 1.345, 9.577], [-11.41, 4.013, 11.364], [-3.855, 3.986, 11.378], [-1.908, 2.738, 11.359], [-9.476, 2.716, 11.438], [-5.77, 2.673, 11.49], [-7.602, 4.095, 11.543], [-11.3, 5.378, 13.189], [-1.93, 1.26, 13.162], [-3.806, 5.285, 13.261], [-9.554, 1.502, 13.39], [-5.716, 1.298, 13.535], [-7.72, 5.376, 13.561], [-5.508, 5.106, 15.267], [-3.388, 3.981, 15.33], [-4.926, 2.271, 15.376], [-10.405, 2.377, 15.356], [-8.848, 4.147, 15.392], [-1.173, 1.358, 15.399], [-11.091, 5.026, 15.646], [-6.014, 3.48, 16.966], [-1.994, 5.088, 16.942], [-4.257, 0.691, 16.982], [-2.647, 2.407, 16.95], [-0.359, 3.36, 17.012], [-9.709, 0.822, 17.029], [-8.23, 2.561, 17.082], [-7.574, 5.15, 17.167], [-1.352, 1.352, 18.693], [-7.011, 1.407, 18.748], [-3.187, 4.06, 18.711], [-8.911, 4.063, 18.771], [-11.146, 5.073, 18.639], [-5.445, 5.06, 18.784], [-10.505, 2.359, 18.77], [-4.761, 2.36, 18.72], [-1.914, 5.132, 20.431], [-7.621, 5.128, 20.448], [-2.577, 2.436, 20.437], [-8.308, 2.426, 20.465], [-9.903, 0.714, 20.432], [-4.169, 0.752, 20.449], [-0.325, 3.458, 20.434], [-6.038, 3.407, 20.45], [-1.308, 1.372, 22.144], [-7.032, 1.37, 22.17], [-3.179, 4.069, 22.152], [-8.895, 4.072, 22.166], [-11.157, 5.062, 22.175], [-5.446, 5.062, 22.139], [-10.483, 2.372, 22.139], [-4.769, 2.369, 22.182], [-1.904, 5.125, 23.86], [-7.634, 5.131, 23.893], [-2.589, 2.422, 23.842], [-8.294, 2.438, 23.884], [-9.882, 0.753, 23.871], [-4.184, 0.71, 23.877], [-0.312, 3.417, 23.878], [-6.049, 3.452, 23.876], [-1.295, 1.402, 25.545], [-7.072, 1.356, 25.632], [-3.207, 4.066, 25.519], [-8.887, 4.052, 25.632], [-11.14, 5.073, 25.548], [-5.454, 5.061, 25.654], [-10.473, 2.352, 25.625], [-4.786, 2.366, 25.539]]}, "structure_relaxed_in_r2scan": {"lattice_angstrom": [[0.0, 5.388, 0.0], [-11.43, 0.0, 0.0], [-5.57, -0.09, 44.338]], "species": ["Ge", "Ni", "Ge", "Ni", "Ni", "Ge", "Ge", "Ni", "Ni", "Ge", "Ge", "Ge", "Ni", "Ni", "Ni", "Ge", "Ni", "S", "S", "Zn", "S", "Zn", "S", "Zn", "Zn", "Zn", "S", "S", "Zn", "S", "S", "S", "Zn", "Zn", "Zn", "Zn", "Zn", "S", "S", "S", "S", "S", "S", "Zn", "Zn", "Zn", "S", "S", "S", "Zn", "Zn", "Zn", "S", "S", "S", "Zn", "Zn", "Zn", "S", "S", "S", "Zn", "Zn", "Zn", "S", "S", "S", "Zn", "Zn", "Zn", "S", "S", "S", "Zn", "Zn", "Zn", "S", "S", "S", "Zn", "Zn", "Zn", "S", "S", "S", "Zn", "Zn", "Zn", "Zn", "Zn", "Zn", "S", "S", "S", "S", "S", "Zn", "Zn", "Zn", "S", "Zn", "S", "Zn", "S", "S", "Zn", "Ni", "Ge", "Ni", "Ni", "Ge", "Ge", "Ni", "Ge", "Ni", "Ge", "Ni", "Ge", "Ge", "Ni", "Ni", "Ge", "Ge", "Ge", "Ge", "Ni", "Ni", "Ni", "Ni", "Ni", "Ni", "Ni", "Ni", "Ge", "Ge", "Ge", "Ge", "Ge", "Ge", "Ge", "Ge", "Ni", "Ni", "Ni", "Ni", "Ni", "Ni", "Ni", "Ni", "Ge", "Ge", "Ge", "Ge", "Ge", "Ge", "Ge", "Ge", "Ni", "Ni", "Ni", "Ni"], "cartesian_positions_angstrom": [[-9.946, 0.908, -17.065], [-7.75, 5.211, -17.141], [-0.469, 3.433, -16.988], [-8.44, 2.635, -17.073], [-2.084, 5.172, -16.948], [-6.117, 3.581, -16.969], [-4.344, 0.785, -16.934], [-2.752, 2.481, -16.932], [-11.22, 5.103, -15.614], [-7.271, 1.498, -15.483], [-1.31, 1.442, -15.37], [-3.442, 4.049, -15.308], [-10.534, 2.449, -15.291], [-5.071, 2.376, -15.278], [-5.648, 5.16, -15.255], [-8.999, 4.268, -15.253], [-7.692, 0.176, -13.674], [-9.571, 1.45, -13.37], [-5.6, 1.256, -13.332], [-3.762, 5.237, -13.178], [-1.894, 1.232, -13.103], [-11.295, 5.33, -13.146], [-7.617, 4.164, -11.689], [-9.419, 2.725, -11.456], [-5.812, 2.742, -11.45], [-1.89, 2.719, -11.309], [-11.393, 3.982, -11.325], [-3.83, 3.962, -11.297], [-7.618, 5.344, -9.664], [-9.488, 1.354, -9.553], [-5.744, 1.355, -9.561], [-1.898, 1.318, -9.458], [-11.392, 5.408, -9.482], [-3.836, 5.412, -9.474], [-9.499, 2.682, -7.638], [-5.735, 2.687, -7.639], [-1.902, 2.709, -7.588], [-7.617, 4.056, -7.682], [-11.411, 4.032, -7.598], [-3.822, 4.035, -7.592], [-1.903, 1.341, -5.7], [-9.514, 1.348, -5.719], [-5.723, 1.35, -5.722], [-11.419, 0.004, -5.71], [-7.619, -0.016, -5.744], [-3.818, 0.008, -5.706], [-11.43, 4.041, -3.81], [-7.62, 4.041, -3.81], [-3.81, 4.041, -3.81], [-9.525, 2.694, -3.81], [-5.715, 2.694, -3.81], [-1.905, 2.694, -3.81], [-9.525, 1.347, -1.905], [-5.715, 1.347, -1.905], [-1.905, 1.347, -1.905], [-7.62, 0.0, -1.905], [-3.81, 0.0, -1.905], [-11.43, 0.0, -1.905], [-7.62, 4.041, 0.0], [-3.81, 4.041, 0.0], [-11.43, 4.041, 0.0], [-5.715, 2.694, 0.0], [-1.905, 2.694, 0.0], [-9.525, 2.694, 0.0], [-5.715, 1.347, 1.905], [-1.905, 1.347, 1.905], [-9.525, 1.347, 1.905], [-3.81, 0.0, 1.905], [-11.43, 0.0, 1.905], [-7.62, 0.0, 1.905], [-3.81, 4.041, 3.81], [-11.43, 4.041, 3.81], [-7.62, 4.041, 3.81], [-1.905, 2.694, 3.81], [-9.525, 2.694, 3.81], [-5.715, 2.694, 3.81], [-1.907, 1.341, 5.706], [-9.521, 1.344, 5.714], [-5.72, 1.35, 5.729], [-11.427, 0.0, 5.71], [-7.618, -0.008, 5.726], [-3.818, 0.001, 5.71], [-11.425, 4.033, 7.604], [-3.82, 4.034, 7.607], [-7.618, 4.04, 7.644], [-1.908, 2.696, 7.602], [-9.516, 2.686, 7.624], [-5.724, 2.683, 7.652], [-11.417, 5.408, 9.492], [-3.832, 5.386, 9.503], [-7.614, 5.357, 9.576], [-1.916, 1.331, 9.492], [-9.5, 1.342, 9.528], [-5.731, 1.346, 9.583], [-11.405, 4.006, 11.348], [-3.852, 3.982, 11.37], [-1.9, 2.735, 11.359], [-9.473, 2.709, 11.423], [-5.768, 2.664, 11.519], [-7.6, 4.094, 11.539], [-11.26, 5.318, 13.214], [-1.893, 1.222, 13.12], [-3.801, 5.297, 13.25], [-9.556, 1.495, 13.36], [-5.709, 1.308, 13.572], [-7.723, 5.379, 13.581], [-5.469, 5.064, 15.24], [-3.321, 3.968, 15.307], [-4.892, 2.291, 15.398], [-10.424, 2.386, 15.338], [-8.866, 4.142, 15.389], [-1.2, 1.372, 15.374], [-11.122, 5.034, 15.654], [-6.048, 3.485, 16.965], [-1.993, 5.1, 16.946], [-4.25, 0.669, 16.963], [-2.655, 2.398, 16.953], [-0.377, 3.356, 17.001], [-9.728, 0.837, 17.0], [-8.243, 2.56, 17.104], [-7.598, 5.162, 17.175], [-1.36, 1.359, 18.69], [-6.995, 1.419, 18.734], [-3.189, 4.076, 18.71], [-8.917, 4.075, 18.769], [-11.143, 5.08, 18.628], [-5.452, 5.062, 18.78], [-10.517, 2.367, 18.776], [-4.764, 2.376, 18.697], [-1.92, 5.14, 20.432], [-7.617, 5.136, 20.46], [-2.594, 2.443, 20.447], [-8.307, 2.435, 20.452], [-9.901, 0.711, 20.426], [-4.181, 0.759, 20.45], [-0.34, 3.467, 20.426], [-6.032, 3.413, 20.448], [-1.311, 1.381, 22.145], [-7.028, 1.382, 22.17], [-3.19, 4.09, 22.152], [-8.901, 4.081, 22.17], [-11.161, 5.071, 22.179], [-5.445, 5.068, 22.148], [-10.487, 2.376, 22.113], [-4.769, 2.379, 22.189], [-1.899, 5.132, 23.872], [-7.635, 5.132, 23.898], [-2.592, 2.437, 23.835], [-8.305, 2.441, 23.876], [-9.887, 0.755, 23.876], [-4.188, 0.715, 23.885], [-0.311, 3.413, 23.878], [-6.054, 3.452, 23.883], [-1.294, 1.412, 25.565], [-7.073, 1.365, 25.633], [-3.204, 4.079, 25.551], [-8.89, 4.061, 25.638], [-11.147, 5.07, 25.557], [-5.459, 5.064, 25.664], [-10.469, 2.358, 25.625], [-4.788, 2.373, 25.544]]}}, {"contact_face": "(101)", "contact_strains_percent": [4.1, -3.1], "area_angstrom2": 82.1, "formula": "Ge48Ni48S56Zn54", "electron_barrier_eV": 1.59, "hole_barrier_eV": 1.77, "interface_energy_J_per_m2": 1.4, "k_mesh": [4, 4, 1], "largest_force_eV_per_angstrom": 0.105, "relaxation_settled": true, "thickest_mixed_layer_angstrom": 0.0, "contact_atoms": 96, "contact_atoms_over_3.6_angstrom_from_the_semiconductors": 68, "structure_from_the_learned_potential": {"lattice_angstrom": [[7.62, 0.0, 0.0], [0.0, 10.776, 0.0], [1.631, 4.478, 42.276]], "species": ["Ni", "Ni", "Ni", "Ge", "Ge", "Ni", "Ni", "Ni", "Ge", "Ge", "Ge", "Ge", "Ge", "Ge", "Ge", "Ni", "Ni", "Ge", "Ni", "Ge", "Ni", "Ni", "Ni", "Ge", "S", "Zn", "Zn", "S", "S", "Zn", "S", "S", "S", "Zn", "Zn", "S", "Zn", "Zn", "S", "Zn", "S", "S", "S", "S", "Zn", "Zn", "Zn", "Zn", "Zn", "Zn", "Zn", "S", "S", "S", "S", "S", "S", "S", "S", "Zn", "Zn", "Zn", "Zn", "S", "S", "S", "S", "Zn", "Zn", "Zn", "Zn", "S", "S", "S", "S", "Zn", "Zn", "Zn", "Zn", "S", "S", "S", "S", "Zn", "Zn", "Zn", "Zn", "S", "S", "S", "S", "Zn", "Zn", "Zn", "Zn", "S", "S", "S", "S", "Zn", "Zn", "Zn", "Zn", "S", "S", "S", "S", "Zn", "Zn", "Zn", "Zn", "S", "S", "S", "S", "Zn", "Zn", "Zn", "Zn", "S", "Zn", "Zn", "S", "Zn", "Zn", "S", "S", "S", "S", "Zn", "S", "Zn", "Zn", "S", "Ge", "Ni", "Ni", "Ni", "Ge", "Ni", "Ge", "Ni", "Ni", "Ge", "Ge", "Ge", "Ge", "Ge", "Ge", "Ge", "Ni", "Ni", "Ni", "Ge", "Ni", "Ge", "Ni", "Ni", "Ni", "Ni", "Ni", "Ni", "Ni", "Ni", "Ge", "Ge", "Ge", "Ge", "Ge", "Ge", "Ge", "Ge", "Ge", "Ge", "Ge", "Ge", "Ni", "Ni", "Ni", "Ni", "Ni", "Ni", "Ni", "Ni", "Ni", "Ni", "Ni", "Ni", "Ge", "Ge", "Ge", "Ge", "Ge", "Ge", "Ge", "Ge", "Ge", "Ge", "Ge", "Ge", "Ni", "Ni", "Ni", "Ni", "Ni", "Ni"], "cartesian_positions_angstrom": [[7.136, 9.318, -17.561], [7.114, 5.707, -17.423], [7.163, 2.229, -17.429], [4.79, 9.329, -17.494], [4.809, 2.134, -17.43], [3.276, 0.353, -17.515], [3.198, 7.484, -17.482], [3.207, 3.928, -17.448], [4.79, 5.712, -17.345], [1.845, 2.049, -16.715], [1.853, 9.388, -16.652], [1.779, 5.65, -16.573], [7.371, 0.323, -15.947], [7.342, 7.609, -15.859], [7.245, 3.96, -15.684], [5.831, 9.438, -15.373], [5.814, 2.091, -15.32], [4.281, 3.894, -15.255], [5.831, 5.861, -15.177], [4.312, 7.703, -15.282], [2.007, 7.58, -15.196], [2.054, 0.34, -15.054], [1.916, 3.708, -15.038], [4.118, 10.444, -14.089], [1.768, 1.967, -13.563], [0.004, 0.298, -13.369], [7.655, 5.122, -13.332], [5.569, 1.441, -13.245], [1.827, 6.622, -13.245], [3.639, 5.182, -13.164], [5.661, 6.39, -13.021], [3.843, 9.484, -11.67], [0.044, 9.529, -11.584], [5.749, 8.168, -11.496], [1.938, 8.146, -11.483], [7.598, 3.96, -11.335], [5.649, 2.724, -11.296], [1.887, 2.632, -11.325], [3.74, 3.984, -11.219], [3.829, 10.71, -9.628], [5.722, 6.814, -9.555], [1.891, 6.806, -9.551], [1.912, 1.254, -9.504], [5.711, 1.291, -9.49], [7.611, 10.727, -9.554], [7.608, 5.433, -9.526], [3.807, 5.476, -9.454], [1.913, 2.686, -7.63], [5.715, 2.69, -7.607], [5.713, 8.086, -7.605], [1.901, 8.092, -7.61], [3.81, 9.427, -7.659], [0.005, 4.044, -7.636], [7.614, 9.428, -7.623], [3.813, 4.051, -7.602], [5.717, 6.732, -5.713], [5.712, 1.343, -5.709], [1.904, 6.737, -5.716], [1.908, 1.347, -5.719], [0.001, 0.004, -5.713], [0.003, 5.383, -5.716], [3.809, -0.008, -5.73], [3.808, 5.394, -5.698], [0.0, 9.429, -3.81], [0.0, 4.041, -3.81], [3.81, 9.429, -3.81], [3.81, 4.041, -3.81], [1.905, 2.694, -3.81], [1.905, 8.082, -3.81], [5.715, 2.694, -3.81], [5.715, 8.082, -3.81], [1.905, 1.347, -1.905], [1.905, 6.735, -1.905], [5.715, 1.347, -1.905], [5.715, 6.735, -1.905], [3.81, 5.388, -1.905], [3.81, 0.0, -1.905], [7.62, 5.388, -1.905], [7.62, 0.0, -1.905], [3.81, 4.041, 0.0], [3.81, 9.429, 0.0], [0.0, 4.041, 0.0], [0.0, 9.429, 0.0], [5.715, 8.082, 0.0], [5.715, 2.694, 0.0], [1.905, 8.082, 0.0], [1.905, 2.694, 0.0], [5.715, 6.735, 1.905], [5.715, 1.347, 1.905], [1.905, 6.735, 1.905], [1.905, 1.347, 1.905], [0.0, 0.0, 1.905], [0.0, 5.388, 1.905], [3.81, 0.0, 1.905], [3.81, 5.388, 1.905], [0.0, 9.429, 3.81], [0.0, 4.041, 3.81], [3.81, 9.429, 3.81], [3.81, 4.041, 3.81], [1.905, 2.694, 3.81], [1.905, 8.082, 3.81], [5.715, 2.694, 3.81], [5.715, 8.082, 3.81], [1.91, 1.353, 5.746], [1.905, 6.74, 5.705], [5.721, 1.343, 5.718], [5.713, 6.74, 5.729], [3.808, 5.378, 5.724], [3.814, 0.011, 5.705], [0.0, 5.385, 5.71], [0.008, 0.01, 5.702], [0.008, 3.982, 7.59], [3.809, 3.942, 7.594], [3.829, 9.495, 7.646], [7.616, 9.506, 7.646], [1.912, 8.166, 7.555], [5.731, 8.122, 7.622], [5.729, 2.638, 7.652], [1.891, 2.623, 7.721], [1.984, 6.672, 9.317], [0.073, 5.415, 9.397], [3.836, 5.318, 9.418], [5.741, 6.646, 9.429], [3.789, 10.831, 9.579], [7.596, 10.852, 9.593], [5.682, 1.44, 9.679], [1.882, 1.394, 9.762], [0.065, 9.07, 11.112], [3.898, 9.308, 11.339], [2.094, 7.863, 11.268], [0.154, 4.125, 11.339], [5.69, 7.804, 11.428], [5.72, 2.987, 11.463], [3.955, 4.653, 11.654], [1.607, 2.35, 12.171], [3.799, 6.393, 13.131], [3.665, 3.033, 13.148], [3.715, 10.266, 13.289], [1.41, 10.382, 13.379], [7.507, 8.545, 13.264], [1.435, 6.578, 13.354], [7.526, 4.772, 13.416], [7.516, 1.35, 13.459], [6.093, 6.643, 13.782], [6.0, 10.301, 13.94], [5.968, 3.005, 14.038], [3.94, 8.334, 14.663], [3.87, 1.3, 14.742], [3.879, 4.737, 14.812], [0.928, 8.397, 15.441], [2.512, 6.614, 15.543], [2.525, 10.17, 15.571], [2.451, 3.037, 15.611], [0.913, 4.817, 15.526], [6.181, 4.91, 15.527], [0.931, 1.242, 15.582], [6.224, 8.395, 15.512], [6.205, 1.228, 15.654], [0.356, 6.615, 17.052], [0.345, 10.192, 17.04], [0.352, 3.028, 17.104], [4.076, 8.397, 17.039], [4.08, 1.239, 17.104], [4.095, 4.846, 17.127], [5.662, 6.644, 17.098], [5.638, 10.18, 17.088], [5.65, 3.062, 17.102], [2.646, 6.628, 17.878], [2.654, 10.199, 17.88], [2.664, 3.032, 17.906], [0.518, 8.412, 18.644], [0.503, 1.205, 18.654], [0.508, 4.836, 18.659], [5.112, 8.414, 19.327], [5.122, 1.222, 19.348], [5.126, 4.826, 19.373], [6.682, 6.63, 19.377], [6.682, 10.194, 19.374], [6.687, 3.024, 19.38], [2.815, 8.419, 19.464], [2.811, 1.217, 19.465], [2.812, 4.834, 19.472], [4.535, 6.637, 20.902], [4.537, 10.202, 20.898], [4.546, 3.015, 20.909], [0.664, 8.42, 20.986], [0.676, 1.209, 20.995], [0.666, 4.827, 20.995], [2.223, 6.627, 21.008], [2.239, 10.201, 21.039], [2.23, 3.02, 21.016], [6.838, 6.634, 21.716], [6.833, 10.201, 21.717], [6.856, 3.0, 21.717], [4.709, 8.422, 22.494], [4.696, 1.212, 22.483], [4.688, 4.831, 22.466], [1.689, 8.437, 23.268], [1.713, 1.196, 23.281], [1.701, 4.858, 23.271], [3.259, 6.641, 23.248], [3.276, 10.191, 23.326], [3.272, 3.033, 23.26], [6.998, 8.414, 23.323], [7.006, 1.204, 23.323], [6.999, 4.822, 23.269]]}, "structure_relaxed_in_r2scan": {"lattice_angstrom": [[7.62, 0.0, 0.0], [0.0, 10.776, 0.0], [1.526, 4.469, 42.287]], "species": ["Ni", "Ni", "Ni", "Ge", "Ge", "Ni", "Ni", "Ni", "Ge", "Ge", "Ge", "Ge", "Ge", "Ge", "Ge", "Ni", "Ni", "Ge", "Ni", "Ge", "Ni", "Ni", "Ni", "Ge", "S", "Zn", "Zn", "S", "S", "Zn", "S", "S", "S", "Zn", "Zn", "S", "Zn", "Zn", "S", "Zn", "S", "S", "S", "S", "Zn", "Zn", "Zn", "Zn", "Zn", "Zn", "Zn", "S", "S", "S", "S", "S", "S", "S", "S", "Zn", "Zn", "Zn", "Zn", "S", "S", "S", "S", "Zn", "Zn", "Zn", "Zn", "S", "S", "S", "S", "Zn", "Zn", "Zn", "Zn", "S", "S", "S", "S", "Zn", "Zn", "Zn", "Zn", "S", "S", "S", "S", "Zn", "Zn", "Zn", "Zn", "S", "S", "S", "S", "Zn", "Zn", "Zn", "Zn", "S", "S", "S", "S", "Zn", "Zn", "Zn", "Zn", "S", "S", "S", "S", "Zn", "Zn", "Zn", "Zn", "S", "Zn", "Zn", "S", "Zn", "Zn", "S", "S", "S", "S", "Zn", "S", "Zn", "Zn", "S", "Ge", "Ni", "Ni", "Ni", "Ge", "Ni", "Ge", "Ni", "Ni", "Ge", "Ge", "Ge", "Ge", "Ge", "Ge", "Ge", "Ni", "Ni", "Ni", "Ge", "Ni", "Ge", "Ni", "Ni", "Ni", "Ni", "Ni", "Ni", "Ni", "Ni", "Ge", "Ge", "Ge", "Ge", "Ge", "Ge", "Ge", "Ge", "Ge", "Ge", "Ge", "Ge", "Ni", "Ni", "Ni", "Ni", "Ni", "Ni", "Ni", "Ni", "Ni", "Ni", "Ni", "Ni", "Ge", "Ge", "Ge", "Ge", "Ge", "Ge", "Ge", "Ge", "Ge", "Ge", "Ge", "Ge", "Ni", "Ni", "Ni", "Ni", "Ni", "Ni"], "cartesian_positions_angstrom": [[7.144, 9.332, -17.574], [7.114, 5.738, -17.454], [7.174, 2.205, -17.438], [4.812, 9.374, -17.449], [4.825, 2.133, -17.392], [3.287, 0.368, -17.551], [3.213, 7.536, -17.503], [3.22, 3.915, -17.481], [4.785, 5.729, -17.351], [1.847, 2.041, -16.687], [1.847, 9.4, -16.633], [1.799, 5.657, -16.571], [7.342, 0.308, -15.948], [7.388, 7.606, -15.887], [7.327, 4.015, -15.746], [5.873, 9.369, -15.336], [5.862, 2.228, -15.285], [4.292, 3.964, -15.276], [5.87, 5.882, -15.181], [4.31, 7.676, -15.304], [2.027, 7.569, -15.185], [2.056, 0.323, -15.034], [1.966, 3.682, -15.013], [4.138, 10.413, -14.132], [1.762, 1.944, -13.57], [-0.034, 0.225, -13.405], [7.631, 5.15, -13.334], [5.564, 1.439, -13.254], [1.819, 6.63, -13.221], [3.597, 5.158, -13.156], [5.627, 6.37, -13.008], [3.841, 9.486, -11.642], [0.036, 9.517, -11.562], [5.744, 8.163, -11.5], [1.939, 8.152, -11.47], [7.589, 3.95, -11.346], [5.637, 2.701, -11.31], [1.876, 2.615, -11.333], [3.727, 3.967, -11.204], [3.829, 10.712, -9.624], [5.719, 6.802, -9.549], [1.887, 6.797, -9.542], [1.906, 1.252, -9.498], [5.711, 1.293, -9.477], [7.605, 10.722, -9.551], [7.606, 5.427, -9.538], [3.803, 5.474, -9.456], [1.911, 2.689, -7.635], [5.716, 2.695, -7.609], [5.712, 8.085, -7.61], [1.9, 8.092, -7.611], [3.808, 9.426, -7.65], [0.005, 4.046, -7.636], [7.612, 9.424, -7.614], [3.811, 4.05, -7.597], [5.717, 6.732, -5.712], [5.713, 1.345, -5.707], [1.904, 6.736, -5.714], [1.907, 1.348, -5.72], [0.001, 0.005, -5.717], [0.003, 5.382, -5.721], [3.809, -0.006, -5.734], [3.808, 5.394, -5.701], [0.0, 9.429, -3.81], [0.0, 4.041, -3.81], [3.81, 9.429, -3.81], [3.81, 4.041, -3.81], [1.905, 2.694, -3.81], [1.905, 8.082, -3.81], [5.715, 2.694, -3.81], [5.715, 8.082, -3.81], [1.905, 1.347, -1.905], [1.905, 6.735, -1.905], [5.715, 1.347, -1.905], [5.715, 6.735, -1.905], [3.81, 5.388, -1.905], [3.81, 0.0, -1.905], [7.62, 5.388, -1.905], [7.62, 0.0, -1.905], [3.81, 4.041, 0.0], [3.81, 9.429, 0.0], [0.0, 4.041, 0.0], [0.0, 9.429, 0.0], [5.715, 8.082, 0.0], [5.715, 2.694, 0.0], [1.905, 8.082, 0.0], [1.905, 2.694, 0.0], [5.715, 6.735, 1.905], [5.715, 1.347, 1.905], [1.905, 6.735, 1.905], [1.905, 1.347, 1.905], [0.0, 0.0, 1.905], [0.0, 5.388, 1.905], [3.81, 0.0, 1.905], [3.81, 5.388, 1.905], [0.0, 9.429, 3.81], [0.0, 4.041, 3.81], [3.81, 9.429, 3.81], [3.81, 4.041, 3.81], [1.905, 2.694, 3.81], [1.905, 8.082, 3.81], [5.715, 2.694, 3.81], [5.715, 8.082, 3.81], [1.912, 1.348, 5.738], [1.911, 6.739, 5.699], [5.728, 1.34, 5.71], [5.715, 6.742, 5.728], [3.813, 5.379, 5.728], [3.819, 0.012, 5.705], [0.002, 5.389, 5.711], [0.012, 0.006, 5.707], [0.014, 3.983, 7.575], [3.821, 3.94, 7.591], [3.838, 9.491, 7.636], [7.627, 9.495, 7.644], [1.924, 8.168, 7.554], [5.738, 8.12, 7.63], [5.742, 2.636, 7.648], [1.897, 2.625, 7.716], [2.005, 6.656, 9.298], [0.092, 5.395, 9.404], [3.854, 5.304, 9.423], [5.759, 6.64, 9.436], [3.793, 10.842, 9.566], [7.609, 10.852, 9.599], [5.697, 1.43, 9.66], [1.891, 1.4, 9.738], [0.108, 9.051, 11.094], [3.918, 9.315, 11.311], [2.141, 7.842, 11.252], [0.175, 4.135, 11.346], [5.724, 7.836, 11.425], [5.772, 2.923, 11.492], [3.978, 4.63, 11.658], [1.603, 2.333, 12.226], [3.779, 6.359, 13.109], [3.689, 3.014, 13.126], [3.72, 10.245, 13.279], [1.44, 10.353, 13.393], [7.496, 8.56, 13.266], [1.457, 6.646, 13.371], [7.504, 4.912, 13.382], [7.505, 1.273, 13.433], [6.039, 6.696, 13.836], [5.98, 10.29, 13.967], [6.031, 2.987, 14.034], [3.954, 8.339, 14.668], [3.906, 1.306, 14.719], [3.916, 4.723, 14.784], [0.971, 8.413, 15.434], [2.544, 6.593, 15.569], [2.544, 10.22, 15.589], [2.484, 3.048, 15.647], [0.939, 4.806, 15.482], [6.21, 4.878, 15.531], [0.951, 1.282, 15.542], [6.263, 8.422, 15.54], [6.24, 1.235, 15.656], [0.343, 6.618, 17.035], [0.331, 10.205, 17.028], [0.332, 3.035, 17.101], [4.079, 8.41, 17.035], [4.075, 1.242, 17.076], [4.078, 4.844, 17.1], [5.657, 6.639, 17.103], [5.635, 10.204, 17.117], [5.644, 3.056, 17.134], [2.633, 6.63, 17.904], [2.641, 10.212, 17.9], [2.643, 3.035, 17.94], [0.541, 8.416, 18.615], [0.534, 1.215, 18.63], [0.533, 4.84, 18.63], [5.124, 8.418, 19.305], [5.134, 1.225, 19.33], [5.14, 4.834, 19.341], [6.697, 6.638, 19.407], [6.699, 10.2, 19.402], [6.694, 3.024, 19.421], [2.831, 8.427, 19.482], [2.835, 1.217, 19.487], [2.84, 4.842, 19.502], [4.48, 6.638, 20.877], [4.494, 10.206, 20.889], [4.484, 3.027, 20.895], [0.62, 8.429, 20.962], [0.63, 1.214, 20.977], [0.623, 4.832, 20.963], [2.18, 6.637, 21.042], [2.2, 10.205, 21.072], [2.184, 3.024, 21.045], [6.783, 6.636, 21.748], [6.781, 10.206, 21.758], [6.792, 3.015, 21.755], [4.687, 8.423, 22.472], [4.676, 1.224, 22.468], [4.672, 4.832, 22.444], [1.657, 8.428, 23.272], [1.675, 1.213, 23.262], [1.673, 4.85, 23.248], [3.239, 6.638, 23.283], [3.231, 10.2, 23.348], [3.234, 3.026, 23.297], [6.972, 8.409, 23.344], [6.978, 1.222, 23.347], [6.982, 4.83, 23.286]]}}, {"contact_face": "(111)", "contact_strains_percent": [4.6, -4.4], "area_angstrom2": 41.1, "formula": "Ge20Ni21S28Zn27", "electron_barrier_eV": 1.91, "hole_barrier_eV": 1.45, "interface_energy_J_per_m2": 1.27, "rough_electron_barriers_at_the_semiconductors_upper_and_lower_faces_from_the_field_in_its_middle_eV": [1.44, 2.39], "k_mesh": [4, 4, 1], "largest_force_eV_per_angstrom": 0.086, "relaxation_settled": true, "thickest_mixed_layer_angstrom": 0.0, "contact_atoms": 41, "contact_atoms_over_3.6_angstrom_from_the_semiconductors": 26, "structure_from_the_learned_potential": {"lattice_angstrom": [[3.81, 5.388, 0.0], [-3.81, 5.388, 0.0], [0.449, 4.011, 39.888]], "species": ["Ni", "Ni", "Ge", "Ni", "Ge", "Ge", "Ni", "Ge", "Ni", "Ni", "Zn", "S", "S", "S", "S", "Zn", "Zn", "Zn", "Zn", "S", "S", "S", "S", "Zn", "Zn", "S", "S", "Zn", "Zn", "S", "S", "Zn", "Zn", "S", "S", "Zn", "Zn", "S", "S", "Zn", "Zn", "S", "S", "Zn", "Zn", "S", "S", "Zn", "Zn", "S", "S", "Zn", "Zn", "Zn", "Zn", "S", "S", "S", "Zn", "Zn", "S", "Zn", "S", "S", "Zn", "Ni", "Ge", "Ni", "Ge", "Ge", "Ni", "Ge", "Ni", "Ni", "Ge", "Ni", "Ge", "Ge", "Ni", "Ge", "Ni", "Ni", "Ge", "Ni", "Ge", "Ge", "Ni", "Ge", "Ni", "Ni", "Ge", "Ni", "Ge", "Ge", "Ni", "Ge"], "cartesian_positions_angstrom": [[-1.735, 6.263, -15.18], [-0.398, 8.613, -14.919], [1.904, 5.056, -14.187], [1.906, 7.49, -13.9], [0.446, 2.055, -13.794], [-2.656, 4.475, -13.678], [-0.364, 4.576, -13.482], [-0.339, 6.956, -13.246], [1.949, 3.305, -12.518], [3.317, 5.734, -12.519], [2.01, 7.999, -11.456], [0.09, 4.017, -11.367], [-0.075, 9.425, -11.263], [-1.905, 6.782, -9.638], [1.886, 6.752, -9.514], [-0.063, 5.456, -9.495], [-3.76, 5.496, -9.385], [-1.905, 8.02, -7.705], [1.907, 8.128, -7.61], [0.02, 4.042, -7.628], [-0.019, 9.425, -7.584], [-1.903, 6.743, -5.721], [1.904, 6.744, -5.719], [-3.806, 5.403, -5.706], [-0.003, 5.391, -5.728], [0.0, 9.429, -3.81], [0.0, 4.041, -3.81], [1.905, 2.694, -3.81], [1.905, 8.082, -3.81], [-1.905, 6.735, -1.905], [1.905, 6.735, -1.905], [0.0, 0.0, -1.905], [0.0, 5.388, -1.905], [0.0, 9.429, 0.0], [0.0, 4.041, 0.0], [-1.905, 8.082, 0.0], [-1.905, 2.694, 0.0], [-1.905, 6.735, 1.905], [1.905, 6.735, 1.905], [-3.81, 5.388, 1.905], [0.0, 5.388, 1.905], [0.0, 9.429, 3.81], [0.0, 4.041, 3.81], [1.905, 2.694, 3.81], [-1.905, 2.694, 3.81], [-1.907, 6.737, 5.72], [1.906, 6.731, 5.722], [-3.808, 5.379, 5.724], [-0.003, 5.396, 5.688], [-0.007, 4.024, 7.57], [0.006, 9.438, 7.666], [-1.901, 8.085, 7.619], [1.9, 8.066, 7.632], [-0.018, 5.392, 9.432], [0.02, 10.775, 9.594], [-1.893, 6.748, 9.538], [1.894, 6.705, 9.548], [-0.049, 3.953, 11.252], [-1.855, 8.131, 11.407], [1.84, 8.028, 11.464], [0.034, 9.478, 11.563], [0.234, 4.959, 13.251], [1.873, 6.593, 13.367], [-2.059, 7.046, 13.45], [0.117, 10.663, 13.653], [0.44, 2.909, 14.797], [-1.116, 4.656, 15.298], [-1.133, 7.141, 15.585], [1.166, 7.244, 15.588], [2.039, 4.123, 15.872], [0.484, 9.543, 15.902], [0.425, 1.102, 16.303], [-1.042, 2.936, 16.906], [0.408, 5.34, 17.073], [-1.201, 7.179, 17.938], [2.685, 4.253, 18.198], [-2.632, 4.122, 18.282], [1.857, 6.606, 18.462], [0.358, 1.164, 18.642], [0.4, 3.612, 18.73], [-1.122, 5.428, 19.52], [0.238, 7.754, 19.793], [2.542, 4.218, 20.566], [2.576, 6.645, 20.791], [-2.731, 6.564, 20.922], [-2.036, 3.647, 21.025], [0.273, 3.571, 21.114], [0.307, 6.0, 21.377], [-1.207, 7.854, 22.144], [0.182, 10.172, 22.399], [2.438, 6.63, 23.15], [-1.325, 3.673, 23.343], [0.974, 3.629, 23.45], [-2.123, 6.071, 23.657], [0.188, 6.011, 23.77], [0.219, 8.432, 24.014]]}, "structure_relaxed_in_r2scan": {"lattice_angstrom": [[3.81, 5.388, 0.0], [-3.81, 5.388, 0.0], [0.475, 4.065, 39.952]], "species": ["Ni", "Ni", "Ge", "Ni", "Ge", "Ge", "Ni", "Ge", "Ni", "Ni", "Zn", "S", "S", "S", "S", "Zn", "Zn", "Zn", "Zn", "S", "S", "S", "S", "Zn", "Zn", "S", "S", "Zn", "Zn", "S", "S", "Zn", "Zn", "S", "S", "Zn", "Zn", "S", "S", "Zn", "Zn", "S", "S", "Zn", "Zn", "S", "S", "Zn", "Zn", "S", "S", "Zn", "Zn", "Zn", "Zn", "S", "S", "S", "Zn", "Zn", "S", "Zn", "S", "S", "Zn", "Ni", "Ge", "Ni", "Ge", "Ge", "Ni", "Ge", "Ni", "Ni", "Ge", "Ni", "Ge", "Ge", "Ni", "Ge", "Ni", "Ni", "Ge", "Ni", "Ge", "Ge", "Ni", "Ge", "Ni", "Ni", "Ge", "Ni", "Ge", "Ge", "Ni", "Ge"], "cartesian_positions_angstrom": [[-1.753, 6.273, -15.205], [-0.431, 8.6, -14.889], [1.874, 5.12, -14.241], [1.921, 7.505, -13.901], [0.461, 2.073, -13.823], [-2.645, 4.482, -13.7], [-0.352, 4.528, -13.521], [-0.335, 6.939, -13.203], [1.932, 3.407, -12.607], [3.336, 5.721, -12.564], [1.989, 7.992, -11.458], [0.091, 4.002, -11.381], [-0.08, 9.443, -11.266], [-1.89, 6.767, -9.609], [1.894, 6.753, -9.508], [-0.048, 5.441, -9.487], [-3.753, 5.492, -9.375], [-1.894, 8.015, -7.691], [1.908, 8.131, -7.604], [0.028, 4.031, -7.624], [-0.018, 9.425, -7.575], [-1.899, 6.737, -5.711], [1.904, 6.743, -5.716], [-3.806, 5.402, -5.701], [0.0, 5.384, -5.729], [0.0, 9.429, -3.81], [0.0, 4.041, -3.81], [1.905, 2.694, -3.81], [1.905, 8.082, -3.81], [-1.905, 6.735, -1.905], [1.905, 6.735, -1.905], [0.0, 0.0, -1.905], [0.0, 5.388, -1.905], [0.0, 9.429, 0.0], [0.0, 4.041, 0.0], [-1.905, 8.082, 0.0], [-1.905, 2.694, 0.0], [-1.905, 6.735, 1.905], [1.905, 6.735, 1.905], [-3.81, 5.388, 1.905], [0.0, 5.388, 1.905], [0.0, 9.429, 3.81], [0.0, 4.041, 3.81], [1.905, 2.694, 3.81], [-1.905, 2.694, 3.81], [-1.907, 6.735, 5.721], [1.906, 6.726, 5.718], [-3.807, 5.373, 5.723], [-0.003, 5.393, 5.684], [-0.008, 4.019, 7.562], [0.005, 9.429, 7.662], [-1.903, 8.082, 7.616], [1.899, 8.063, 7.618], [-0.018, 5.386, 9.416], [0.013, 10.762, 9.585], [-1.897, 6.733, 9.53], [1.891, 6.692, 9.519], [-0.061, 3.924, 11.21], [-1.861, 8.101, 11.405], [1.825, 8.004, 11.437], [0.022, 9.455, 11.542], [0.251, 4.869, 13.224], [1.833, 6.548, 13.298], [-2.123, 7.052, 13.471], [0.093, 10.618, 13.64], [0.446, 2.938, 14.843], [-1.132, 4.674, 15.29], [-1.127, 7.145, 15.57], [1.184, 7.229, 15.541], [2.059, 4.166, 15.866], [0.487, 9.542, 15.907], [0.418, 1.104, 16.301], [-1.044, 2.947, 16.908], [0.421, 5.343, 17.072], [-1.208, 7.18, 17.926], [2.691, 4.238, 18.222], [-2.626, 4.114, 18.28], [1.87, 6.599, 18.466], [0.371, 1.139, 18.654], [0.407, 3.604, 18.735], [-1.125, 5.446, 19.54], [0.245, 7.743, 19.797], [2.532, 4.237, 20.583], [2.568, 6.667, 20.8], [-2.736, 6.58, 20.945], [-2.041, 3.668, 21.02], [0.268, 3.587, 21.136], [0.311, 6.019, 21.407], [-1.227, 7.887, 22.168], [0.182, 10.204, 22.409], [2.438, 6.693, 23.185], [-1.325, 3.74, 23.349], [0.978, 3.658, 23.501], [-2.143, 6.117, 23.711], [0.179, 6.053, 23.788], [0.23, 8.473, 24.019]]}}], "notes_on_the_results": {"notes": ["the search could add or remove atoms at the chemical potentials given, as if from a reservoir, and the interface energy includes what that gained; had the two crystals been their only source, with pure elements left over, the same cells would give 1.59 J/m², or less if those elements reacted in turn", "the calculated gap is 0.2 to 0.4 eV narrower than the measured one"]}, "run_times": ["structure search with the learned potential PET-MAD, 3 runs (96 to 206 atoms): 394 to 861 s each on 16 vCPUs (AMD EPYC, Intel Xeon).", "r²SCAN relaxation in our DFT code, 3 runs (96 to 206 atoms): 95 to 453 s each on 16 vCPUs (AMD EPYC).", "r²SCAN single point in our DFT code (161 atoms): 937 s on 16 vCPUs (AMD EPYC).", "r²SCAN single point in our DFT code (206 atoms): 376 s on 60 vCPUs (AMD EPYC).", "r²SCAN single point in our DFT code (96 atoms): 91 s on 16 vCPUs (AMD EPYC)."]}